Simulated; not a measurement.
{"material": "amorphous As₄₉Se₅₁", "family": "selector and phase-change alloys", "design": {"base": "Se", "second": "As", "second_percent": 49, "third": null, "third_percent": 0, "fourth": null, "fourth_percent": 0}, "nominal_atomic_percent": {"As": 49.0, "Se": 51.0}, "method": "One cell of this glass, which learned potentials quenched from the melt and DFT then relaxed. One cell's values scatter about the glass's. The melts were cooled under a load, which was chosen to bring six trial glasses near their measured densities. So fast a quench leaves more disorder than a real glass has, and the composition may really crystallise or unmix. VASP then calculated the cells in r²SCAN+rVV10 at one k-point, without spin. A learned potential proposes how the ions follow a strain or a field, and directions in which it slides are pinned. That can leave one cell's modulus a fifth too high. The moduli are Voigt's averages, an upper bound. Neighbours are counted within 0.4 Å of the sum of their covalent radii but not across four-membered rings, and their means are over the atoms. The mean bond length averages each kind of bond's median. The formation energy is from the elements' crystals and molecules, with no correction. The electrons' responses are plain r²SCAN's. The spectrum is of independent electrons on a finer mesh, with the empty bands raised by HSE06's shift. Tauc's line is fitted where α is 100,000 to 400,000 per cm. The index is at 1550 nm, from that spectrum alone. The index leaves out the defects' absorption, below the Tauc gap or under 0.25 eV in r²SCAN. A nearly gapless cell's index can be a fifth from the others'.", "check_against_measurements": {"summary": "Against measurements on chalcogenide films and glasses, this method's mean error, and its root-mean-square error in a change, were: density 3% low and 4% (32 cases, and 1 with no value); Young's modulus 14% low and 20% (32 cases); index 7% high and 11% (18 cases); dielectric constant κ 4% high and 24% (8 cases, and 2 with no value); Tauc gap 22% low and 29% (27 cases). Over amorphous materials of all sorts, they were 1% high and 2% for 50 bond lengths, and 1% high and 13% for 53 coordination numbers. Between like materials the Tauc gap did no better than predicting no change. There were too few cases to judge dielectric constant κ. No formation energy or thermal conductivity was compared.", "properties": {"density": {"bar": "met", "least_change_taken_as_resolved": "10%"}, "Young's modulus": {"bar": "missed, with an error in a change of 20%, against a bar of 13% and 44% for predicting no change", "least_change_taken_as_resolved": "22%"}, "refractive index": {"bar": "missed, with an error in a change of 11%, against a bar of 3.5% and 22% for predicting no change", "least_change_taken_as_resolved": "13%"}, "mean bond length": {"bar": "missed, with an error in a change of 2.7% among films, against a bar of 2% and 22% for predicting no change", "least_change_taken_as_resolved": "4%"}, "mean coordination number": {"bar": "missed, with an error in a change of 13% (15% among films), against a bar of 10% and 69% for predicting no change", "least_change_taken_as_resolved": "17%"}}, "failed": {"Tauc gap, between like materials": "an error in a change of 29%, against a bar of 9% and 24% for predicting no change"}}, "atoms_in_the_cell": {"As": 50, "Se": 52}, "density_g_per_cm3": 4.502, "youngs_modulus_gpa": 18.504, "mean_coordination": 2.49, "mean_bond_length_angstrom": 2.44, "formation_energy_ev_per_atom": -0.021, "bulk_modulus_gpa": 15.11, "shear_modulus_gpa": 7.14, "failures": [], "structure_from_the_learned_potential": {"cubic_cell_side_angstrom": 14.139, "positions_angstrom": {"As": [[7.842, 2.932, 9.07], [1.442, 6.712, 7.817], [7.724, 12.596, 11.839], [11.136, 5.281, 4.883], [2.234, 8.734, 1.113], [3.25, 5.812, 5.254], [13.774, 10.688, 0.438], [12.739, 9.291, 8.584], [1.245, 7.308, 10.303], [2.965, 2.203, 2.74], [9.157, 0.537, 6.475], [3.295, 13.761, 10.627], [0.63, 1.65, 11.986], [12.593, 7.205, 5.405], [6.172, 2.903, 5.841], [13.476, 4.72, 10.557], [0.489, 12.105, 7.02], [9.401, 6.324, 3.458], [6.186, 13.161, 13.767], [6.5, 1.577, 13.688], [5.494, 6.688, 5.89], [12.475, 3.928, 3.286], [14.034, 3.329, 8.581], [2.763, 13.4, 5.325], [6.768, 9.503, 9.939], [10.642, 0.312, 9.723], [9.684, 2.784, 7.436], [10.894, 8.881, 10.286], [10.617, 7.96, 2.002], [0.911, 1.82, 4.098], [3.66, 13.345, 8.195], [3.986, 11.877, 13.546], [10.927, 13.24, 2.401], [8.012, 9.406, 4.519], [7.002, 10.083, 1.133], [2.687, 9.702, 5.107], [4.911, 4.558, 12.489], [6.966, 4.523, 1.512], [4.743, 6.598, 9.641], [9.795, 12.694, 13.22], [9.085, 7.438, 7.504], [1.519, 12.821, 3.176], [5.578, 11.738, 5.684], [1.298, 5.321, 1.935], [11.359, 0.759, 5.265], [12.328, 1.518, 12.07], [12.321, 7.957, 12.131], [1.975, 6.538, 14.015], [11.783, 1.81, 0.329], [4.188, 2.171, 13.069]], "Se": [[10.789, 8.625, 6.172], [11.121, 12.594, 11.219], [7.212, 4.53, 13.216], [6.889, 7.185, 10.578], [4.814, 1.492, 10.843], [14.056, 8.835, 1.905], [13.209, 6.272, 7.567], [10.571, 6.468, 13.057], [8.454, 9.662, 8.16], [6.943, 12.453, 1.75], [0.987, 3.997, 12.087], [9.693, 10.009, 2.9], [4.72, 8.103, 7.688], [5.523, 4.712, 7.271], [10.297, 6.721, 9.443], [5.031, 13.879, 4.702], [11.859, 10.013, 13.279], [3.435, 8.162, 10.879], [0.232, 4.022, 4.772], [1.521, 3.101, 1.04], [6.327, 1.52, 7.788], [5.811, 12.27, 8.065], [11.767, 12.623, 4.606], [12.939, 14.084, 1.286], [2.523, 14.096, 1.465], [2.055, 4.434, 8.388], [1.562, 10.056, 13.267], [3.152, 11.045, 3.106], [2.04, 1.391, 6.163], [8.756, 1.482, 10.757], [4.443, 11.716, 11.206], [13.066, 5.482, 1.523], [9.456, 13.06, 8.186], [4.161, 4.566, 3.511], [7.886, 11.796, 5.013], [8.5, 3.595, 5.526], [11.526, 3.662, 11.366], [0.348, 9.523, 10.242], [0.675, 1.303, 9.594], [2.27, 11.413, 8.504], [8.003, 10.204, 11.932], [4.295, 5.975, 0.182], [9.355, 4.495, 1.877], [12.608, 11.687, 8.276], [2.151, 7.635, 3.964], [0.366, 10.153, 5.591], [9.591, 0.835, 14.05], [6.096, 9.023, 3.084], [10.02, 1.129, 3.282], [4.942, 9.707, 13.982], [9.116, 7.828, 0.135], [6.414, 2.17, 1.876]]}}, "structure_relaxed_by_dft": {"cubic_cell_side_angstrom": 14.254, "positions_angstrom": {"As": [[7.967, 2.846, 9.037], [1.332, 6.957, 7.782], [7.645, 12.71, 11.832], [11.15, 5.387, 4.969], [2.256, 8.763, 1.148], [3.215, 5.844, 5.31], [13.903, 10.751, 0.529], [12.868, 9.476, 8.645], [1.119, 7.508, 10.294], [3.301, 2.438, 2.892], [9.23, 0.411, 6.325], [3.341, 13.933, 10.697], [0.688, 1.747, 12.067], [12.506, 7.405, 5.461], [6.073, 2.884, 5.972], [13.498, 4.882, 10.878], [0.532, 12.221, 6.999], [9.479, 6.298, 3.353], [6.215, 13.243, 13.857], [6.63, 1.517, 13.771], [5.4, 6.665, 6.125], [12.618, 3.969, 3.498], [14.075, 3.611, 8.819], [2.89, 13.562, 5.432], [6.645, 9.508, 10.099], [10.672, 0.248, 9.661], [9.722, 2.666, 7.28], [10.948, 9.181, 10.314], [10.685, 8.004, 1.939], [1.176, 2.017, 4.141], [3.715, 13.472, 8.244], [3.921, 12.018, 13.715], [11.165, 13.341, 2.274], [8.031, 9.353, 4.515], [6.989, 10.091, 1.135], [2.717, 9.783, 5.115], [4.94, 4.5, 12.659], [7.214, 4.393, 1.502], [4.667, 6.571, 9.904], [9.768, 12.745, 13.169], [9.127, 7.528, 7.658], [1.623, 13.081, 3.247], [5.648, 11.776, 5.714], [1.344, 5.35, 1.969], [11.508, 0.616, 5.255], [12.524, 1.437, 12.059], [12.416, 8.259, 12.148], [2.018, 6.585, 14.141], [11.964, 1.745, 0.204], [4.283, 2.092, 13.225]], "Se": [[10.765, 8.857, 6.367], [11.118, 12.653, 11.187], [7.273, 4.484, 13.306], [6.837, 7.215, 10.79], [4.945, 1.483, 10.969], [14.119, 8.71, 1.75], [13.204, 6.36, 7.531], [10.84, 6.608, 13.124], [8.183, 9.697, 8.204], [7.204, 12.493, 1.619], [0.927, 4.089, 12.365], [9.692, 10.003, 2.876], [4.46, 8.012, 7.945], [5.449, 4.666, 7.484], [10.288, 6.955, 9.65], [5.181, 13.939, 4.759], [11.965, 10.253, 13.417], [3.326, 8.166, 11.088], [0.302, 4.125, 4.925], [1.793, 3.135, 1.123], [6.414, 1.404, 7.831], [5.779, 12.234, 8.135], [11.922, 12.627, 4.491], [13.221, 14.201, 1.152], [2.909, 14.202, 1.664], [1.968, 4.708, 8.49], [1.592, 10.173, 13.448], [3.06, 11.128, 3.082], [2.209, 1.46, 6.248], [8.854, 1.44, 10.768], [4.373, 11.857, 11.338], [13.218, 5.388, 1.607], [9.429, 13.14, 8.153], [4.399, 4.674, 3.635], [7.979, 11.741, 5.08], [8.394, 3.618, 5.527], [11.601, 3.573, 11.464], [0.308, 9.775, 10.366], [0.796, 1.58, 9.667], [2.185, 11.643, 8.671], [7.97, 10.315, 12.01], [4.327, 5.966, 0.225], [9.622, 4.469, 1.792], [12.692, 11.846, 8.162], [2.162, 7.682, 4.014], [0.415, 10.191, 5.669], [9.758, 0.757, 14.137], [6.039, 9.124, 3.132], [10.253, 1.089, 3.208], [4.918, 9.837, 14.093], [9.229, 7.819, 0.042], [6.691, 2.034, 1.864]]}}, "run_times": ["melt and quench on a learned NEP in LAMMPS, and an anneal on PET-MAD-S 1.6, 6 runs (98 to 102 atoms): 690 to 1,155 s each on 4 vCPUs (AMD EPYC).", "r²SCAN+rVV10 relaxation in VASP, 6 runs (98 to 102 atoms): 439 to 1,670 s each on 16 vCPUs (AMD EPYC, Intel Xeon).", "r²SCAN response to a field in VASP, 4 runs (98 to 102 atoms): 1,328 to 3,467 s each on 16 vCPUs (AMD EPYC).", "r²SCAN+rVV10 force constants in VASP, 4 runs (98 to 102 atoms): 417 to 703 s each on 16 vCPUs (AMD EPYC, Intel Xeon).", "r²SCAN+rVV10 elastic constants in VASP, 6 runs (98 to 102 atoms): 652 to 1,310 s each on 16 vCPUs (AMD EPYC, Intel Xeon).", "HSE06 levels in VASP, 4 runs (98 to 102 atoms): 167 to 212 s each on 16 vCPUs (AMD EPYC, Intel Xeon).", "r²SCAN optical spectrum in VASP, 4 runs (98 to 102 atoms): 366 to 846 s each on 16 vCPUs (AMD EPYC, Intel Xeon)."]}